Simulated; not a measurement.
{"formula": "K3Cd2SbO6", "space_group": "C2/m", "property": "band gap", "method": {"name": "HSE06, without phonons or spin–orbit coupling, but for the values that name the coupling", "program": "dft", "known_error": "In our tests on 31 oxides and halides of Zn, Cd, Ga, In, Ge, Sn or Sb, HSE06's gap was nearly always narrower than the measured one, by 0.55 eV on average."}, "notes": ["HSE06's band edges were sought on its k-mesh, at points where the ground state's bands lie at or near their edges, and where its own levels pointed to a narrower gap. So a place that symmetry doesn't fix is usually taken from those bands, and is only rough.", "The change that spin–orbit coupling makes to the gap is from HSE06 made self-consistent with it.", "Coordinates of k are in the reciprocal axes of the conventional cell."], "values": {"band_gap_eV": 3.33, "gap_type": "indirect", "valence_top_at": "near k = (0.62, 0.05, −0.01)", "conduction_bottom_at": "Γ", "least_direct_gap_eV": 3.5, "least_direct_gap_at": "Γ", "band_gap_with_spin_orbit_eV": 3.33, "least_direct_gap_with_spin_orbit_eV": 3.5}, "structure": {"cell": {"a": 5.797, "b": 10.029, "c": 6.353, "beta": 107.64}, "sites": [["K", "2a", 0, 0, 0], ["K", "4g", 0, 0.324, 0], ["Cd", "4h", 0, 0.1659, 0.5], ["Sb", "2d", 0, 0.5, 0.5], ["O", "4i", 0.2735, 0, 0.6895], ["O", "8j", 0.2084, 0.3542, 0.6859]], "relaxed_in": "r²SCAN", "starting_structure": "a calculated one from the Alexandria database"}, "ground_state": {"method": "r²SCAN", "program": "dft", "energy_above_hull_meV_per_atom": 0, "band_gap_eV": 2.36, "band_gap_with_spin_orbit_eV": 2.36, "magnetic_order": "none"}, "run_times": {"this_property": ["HSE06 single point with band energies (12 atoms, 63 k-points, bands at 8 k-points): 21 s on 16 vCPUs (AMD EPYC).", "HSE06 single point with band energies (12 atoms, 3×3×3 k-mesh, bands at 1 k-point): 10 s on 16 vCPUs (AMD EPYC).", "HSE06+SOC single point with band energies (12 atoms, 3×3×3 k-mesh, bands at 1 k-point): 58 s on 16 vCPUs (AMD EPYC).", "Together these used 24 vCPU-minutes."]}}